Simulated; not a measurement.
{"formula": "Nb2SiTe4", "space_group": "P2_1/c", "property": "point defect", "of": {"defect": "F on Te's site", "site": ["Te", "4e", 0.3845, 0.5176, 0.6188]}, "method": {"name": "HSE06 supercell at one k-point, with the atoms held where r²SCAN+rVV10 left them after a search in PBEsol, and corrected for its size", "program": "VASP 6.6.1, with our DFT code for the band gap and the permittivities, our DFT code for the step to the valence-band top, and pydefect 0.10.1 for the correction", "known_error": "Twenty donors' levels were 0.13 eV from measured ones on average, but the eight deeper than 0.1 eV were 0.3 off and the worst 1.2. Any check of this hybrid's levels against measurement, here or in the notes, used r²SCAN's step from the supercell's highest filled level to the valence-band top. None was repeated with the hybrid's own step, which is used here. That step is calculated in our DFT code, and is taken to be the same in VASP."}, "notes": ["Only the nearest neighbours are listed, so longer bonds may be left out."], "caution": "Some of these results are doubtful; see the notes after them.", "structure": {"cell": {"a": 6.36, "b": 7.924, "c": 15.003, "beta": 106.88}, "sites": [["Nb", "4e", 0.1466, 0.0367, 0.2497], ["Nb", "4e", 0.3536, 0.7124, 0.2501], ["Si", "4e", 0.2499, 0.1255, 0.7503], ["Te", "4e", 0.0631, 0.2347, 0.881], ["Te", "4e", 0.1156, 0.733, 0.8808], ["Te", "4e", 0.3845, 0.5176, 0.6188], ["Te", "4e", 0.4362, 0.017, 0.6193]], "relaxed_in": "r²SCAN+rVV10", "starting_structure": "a calculated one from the Materials Project"}, "values": {"host_band_gap_eV": 0.38, "stable_charges": [0, -1], "transition_levels": [{"charges": "0/-1", "above_valence_band_eV": 0.29, "below_conduction_band_eV": 0.09}]}, "ground_state": {"method": "r²SCAN+rVV10", "program": "our DFT code", "energy_above_hull_meV_per_atom": 0, "magnetic_order": "none"}, "notes_on_the_results": {"notes": ["Charges from +1 to −1 were calculated, in a supercell of 56 atoms whose images lie 10.2 Å apart. There, at one mean-value k-point, away from Γ, VASP relaxed 13 defect structures with PBEsol, and then, with r²SCAN+rVV10, the best at each charge that the defect held. A relaxation stops, often at its first step in the second functional, once it is predicted to gain under 4 meV more in the first or 8 meV in the second, and that gain is counted. One that runs out of steps may have up to 50 meV left. The size correction (after Kumagai and Oba) uses a static permittivity of 9 to 23 by axis, from our DFT code's perturbation theory with r²SCAN. That functional gives this crystal a direct gap of only 0.41 eV, so the permittivity is a rough one, from a coarse k-mesh that avoids the points of high symmetry. Of three sites it is on the one that is lowest at a charge of +1, by 0.00 and 0.03 eV in PBEsol. Its other charges were started only there, and on another site its levels may differ. Of the four sites that Te has, only three were calculated.", "VASP then ran HSE06 on three of the defect's structures and on the perfect cell, with the atoms held. Those are the states that were stable in r²SCAN or might become so, and the hybrid hasn't tested any other charge. The valence-band top is the perfect cell's highest level, moved by HSE06's own step from its k-point to the true top, and the gap of 0.4 eV is HSE06's by our DFT code. These values leave out spin–orbit coupling, which hardly changes the ground state's gap. The step from the perfect cell's highest filled level to the valence-band top is 0.38 eV, by two HSE06 runs in our DFT code on r²SCAN+rVV10's structures: the perfect supercell at its one k-point, and the crystal's own cell on a k-mesh. Having only one k-point shifts that level, usually downwards through the exact exchange, and counting the step from it cancels that error.", "As the Fermi level rises through the gap, the defect's charge goes from 0 to −1. (0/−1) lies 0.29 eV above the valence-band top and 0.09 eV below the conduction-band bottom. No positive state was found to be stable in the gap (though the crossing (+1/0) lies only 0.08 eV inside the valence band).", "Counting from the valence-band top, the study from r²SCAN+rVV10's energies, in the same gap, has (0/−1) at 0.27 eV.", "At a charge of 0, with one unpaired electron and 68% of the atoms' spin on five Nb, it has 2 Nb at 2.21 Å and 1 Si at 2.84 Å, where Te had 1 Si at 2.71 Å and 3 Nb at 2.84 to 2.95 Å (of which 1 Nb is now 3.16 Å away), and lies 0.9 Å off the site. At a charge of −1, it has 2 Nb at 2.20 Å and 1 Si at 2.86 Å, where Te had 1 Si at 2.71 Å and 3 Nb at 2.84 to 2.95 Å (of which 1 Nb is now 3.32 Å away), and lies 0.9 Å off the site.", "The level (0/−1) lies so near the conduction-band bottom that the charge −1 may not be stable.", "The remaining notes are on the crystal's structure and ground state.", "The ground state's band edges weren't searched for again with spin–orbit coupling, so its gap with that may be too wide.", "In r²SCAN+rVV10, a gap as narrow as this crystal's is often half the real one, or less."]}, "run_times": {"this_property": ["Our DFT code, r²SCAN single point (28 atoms, 18 k-points): 20 s on 4 vCPUs (AMD EPYC).", "Our DFT code, r²SCAN single point (28 atoms, 60 k-points): 23 s on 16 vCPUs (AMD EPYC).", "Our DFT code, r²SCAN single point with band energies, 2 runs (28 atoms, 36 k-points): 29 s (bands at 26 k-points) and 50 s (bands at 92 k-points) on 16 vCPUs (AMD EPYC).", "Our DFT code, HSE06 single point with band energies, 3 runs (28 atoms, 16 k-points): from 5.5 min (bands at 3 k-points) to 8.8 min (bands at 9 k-points) on 32 vCPUs (AMD EPYC), summing to 23 min.", "Our DFT code, HSE06 single point (28 atoms, 16 k-points): 3.8 min on 32 vCPUs (AMD EPYC).", "Our DFT code, r²SCAN single point with band energies (28 atoms, 30 k-points, bands at 4 k-points): 14 s on 16 vCPUs (AMD EPYC).", "Our DFT code, r²SCAN DFPT permittivity and Born charges with their ground state (28 atoms, 18 k-points): 17 min on 16 vCPUs (AMD EPYC).", "Our DFT code, r²SCAN DFPT Γ-point phonons with their ground state (28 atoms, 18 k-points): 2.8 h on 16 vCPUs (AMD EPYC).", "pydefect, finite-size charge corrections, 14 runs: 2 to 3 s each on 4 vCPUs, summing to 33 s.", "Our DFT code, HSE06 single point of the perfect supercell for the step to the valence-band top (56 atoms, 1 k-point): 56 s on 16 vCPUs (Intel Xeon).", "Our DFT code, HSE06 single point with band edges for the step to the valence-band top (28 atoms, 32 k-points): 1.8 min on 16 vCPUs (Intel Xeon).", "Its runs, timed or not, include those on the perfect crystal, and the semilocal search for the defect's structures."]}}